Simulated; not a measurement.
{"formula": "ZrSe2", "space_group": "P6_3mc", "property": "Raman spectrum", "method": {"name": "harmonic modes at Γ, from force constants by displacements in r²SCAN+rVV10, and Born charges and Raman tensors by perturbation theory in r²SCAN, with Placzek's formula for a powder's areas at 532 nm and 300 K, off resonance", "program": "The DFT code, with our own scripts for the modes, their symmetries and their areas", "known_error": "In our tests on 40 insulators, half of 110 measured Raman lines were met within 1.4%, and nine in ten within 7%; the line of largest area was the one that is measured strongest in 8 of 10 crystals (whose spectra we took from memory), and no efficiency was set against a measured one."}, "notes": ["Strongest means of largest area. Widths aren't calculated, and a narrow line may stand taller.", "Only a few kinds of bond are examined in naming a mode's motion, so it may also stretch others.", "Polar modes are given at their transverse frequencies, with only the Raman area that is scattered within about 15 cm⁻¹ of those. Their longitudinal and oblique waves scatter at other frequencies, and are left out of the lines, the total and the shares.", "Stability away from Γ wasn't calculated."], "caution": "Some of these results are doubtful; see the notes after them.", "structure": {"cell": {"a": 3.791, "c": 12.539}, "sites": [["Zr", "2b", "1/3", "2/3", 0], ["Se", "2a", 0, 0, 0.1252], ["Se", "2b", "1/3", "2/3", 0.3752]], "relaxed_in": "r²SCAN+rVV10", "starting_structure": "a calculated one from the Open Quantum Materials Database"}, "values": {"lines_allowed_by_symmetry": 7, "strongest_line_cm-1": 195, "strongest_line_percent_of_area": 80, "strongest_line_efficiency_1e-9_per_cm_per_sr": 8100, "total_efficiency_1e-9_per_cm_per_sr": 10000, "lines": [{"frequency_cm-1": 19, "symmetry": "E2", "area_percent_of_strongest": null, "kinetic_energy_and_motion": "Se 61%, Zr 39%"}, {"frequency_cm-1": 115, "symmetry": "E1", "area_percent_of_strongest": 1, "kinetic_energy_and_motion": "Zr 63%, Se 37%; stretches Zr–Se"}, {"frequency_cm-1": 115, "symmetry": "E2", "area_percent_of_strongest": "<1", "kinetic_energy_and_motion": "Zr 61%, Se 39%; stretches Zr–Se"}, {"frequency_cm-1": 147, "symmetry": "E2", "area_percent_of_strongest": 24, "kinetic_energy_and_motion": "Se 100%"}, {"frequency_cm-1": 148, "symmetry": "E1", "area_percent_of_strongest": "<1", "kinetic_energy_and_motion": "Se 100%"}, {"frequency_cm-1": 195, "symmetry": "A1", "area_percent_of_strongest": 100, "kinetic_energy_and_motion": "Se 100%"}, {"frequency_cm-1": 251, "symmetry": "A1", "area_percent_of_strongest": "<1", "kinetic_energy_and_motion": "Zr 63%, Se 37%; stretches Zr–Se"}], "optical_modes_by_where_symmetry_allows_them": {"Raman": "3E2", "Raman and infrared": "2A1 + 2E1", "neither Raman nor infrared": "3B1"}, "mean_electronic_permittivity": 10.23}, "ground_state": {"method": "r²SCAN+rVV10", "program": "dft", "energy_above_hull_meV_per_atom": 6, "magnetic_order": "none"}, "notes_on_the_results": {"notes": ["Its lines under 50 cm⁻¹ aren't counted among the strongest, in the shares or in the efficiencies. They lie close to the laser's own line, and their areas go nearly as the inverse square of an unsure frequency. As calculated, and in percent of the strongest line above 50 cm⁻¹, the area is 5 at 19 cm⁻¹.", "In the vibration at 195 cm⁻¹, with the largest move of an atom taken as 0.1 Å, the first-order changes of length include +0.06 Å for Zr–Se (2.69 Å long).", "For the three strongest lines above 50 cm⁻¹, the sites with at least 15% of the kinetic energy are: Se1 (51%) and Se2 (49%) in the A1 line at 195 cm⁻¹; Se2 (52%) and Se1 (48%) in the E2 line at 147 cm⁻¹; Zr (63%), Se1 (19%) and Se2 (17%) in the E1 line at 115 cm⁻¹. An element's sites are numbered in the structure's order.", "With a least direct gap of only 1.38 eV in r²SCAN+rVV10, the Raman strengths are rough, and in our test a gap of 1.2 eV gave ZnO the wrong strongest line. They grow fast as a gap narrows, so any error in the gap shows in them, and a laser of 2.33 eV that is near the real gap, or above it, gives other strengths, by resonance.", "The lowest frequency is too near zero to tell whether the crystal would distort, since for such a vibration a real one under 20 cm⁻¹ can't be told from an imaginary one.", "The remaining notes are on the crystal's structure and ground state.", "The crystal's relaxation began in space group Cmc2_1 with 6 atoms in the primitive cell, and ended within 0.03 Å of the higher symmetry of space group P6_3mc.", "The crystal lies 6 meV per atom above another structure of this formula, one from the Materials Project in space group P-3m1.", "At its size, the gap in r²SCAN+rVV10 is typically 20 to 40% too narrow, by our tests, and can be under half the real one."]}, "run_times": {"this_property": ["r²SCAN+rVV10 finite-difference Γ-point phonons with their ground state (6 atoms, 144 k-points): 48 s on 16 vCPUs (AMD EPYC).", "r²SCAN DFPT permittivity and Born charges with their ground state (6 atoms, 144 k-points, 588-point k-mesh for the density and further k-points of its own for the field's response): 79 s on 16 vCPUs (AMD EPYC).", "r²SCAN DFPT Raman tensors and χ⁽²⁾ with their ground state (6 atoms, 72 k-points, 1,734-point k-mesh for the density and further k-points of its own for the field's response): 5.9 min on 16 vCPUs (AMD EPYC).", "Together these used 2.1 vCPU-hours."]}}